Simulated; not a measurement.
{"formula": "Ti2N2F", "space_group": "I4/mmm", "property": "electric field gradients and quadrupole couplings", "method": {"name": "r²SCAN", "program": "dft", "known_error": "In our tests on 74 crystals, 83 quadrupole couplings of various elements lay typically 10% from the measured ones, and within 25% four times in five, though small ones can be far off."}, "notes": ["The gradients are for atoms at rest. Vzz is the tensor's principal value of largest size. A coupling is the size of eQVzz/h, for the isotope's tabulated quadrupole moment Q (Stone, IAEA, INDC(NDS)-0833, 2021)."], "caution": "Some of these results are doubtful; see the notes after them.", "structure": {"cell": {"a": 2.92, "c": 12.327}, "sites": [["Ti", "4e", 0, 0, 0.1606], ["N", "4e", 0, 0, 0.3304], ["F", "2a", 0, 0, 0]], "relaxed_in": "r²SCAN", "starting_structure": "a calculated one from the Alexandria database"}, "values": {"sites": {"Ti": {"Vzz_1e21_V_per_m2": 3.86, "asymmetry": 0.0, "isotope": "49Ti", "quadrupole_coupling_size_MHz": 23.0, "highest_NQR_line_MHz": 4.94}, "N": {"Vzz_1e21_V_per_m2": 0.1, "asymmetry": 0.0, "Vzz_axis": "along c (towards a neighbouring Ti)", "isotope": "14N", "quadrupole_coupling_size_MHz": 0.047, "highest_NQR_line_MHz": 0.035}, "F": {"Vzz_1e21_V_per_m2": 8.19, "asymmetry": 0.0}}}, "ground_state": {"method": "r²SCAN", "program": "dft", "energy_above_hull_meV_per_atom": 0, "magnetic_order": "none"}, "notes_on_the_results": {"notes": ["At N, a coarser mesh of k-points changes the gradient by 31%.", "By Löwdin's projections, N's p orbital along the axis of Vzz holds 1.42 electrons, and the two across it 1.42 each on average. These counts move charge from anions to cations, so they compare only between sites with like neighbours, and to about 0.03 electron. In our tests an imbalance of under 0.2 electron followed the gradient poorly.", "At Ti and F, a coarser mesh of k-points may change the gradient by up to a quarter, or by 0.04 × 10²¹ V/m² where it is small."]}, "run_times": {"this_property": ["r²SCAN single point with electric field gradients, 2 runs (5 atoms): 9 s (3,888 k-points) and 27 s (8,000 k-points) on 4 vCPUs (AMD EPYC).", "r²SCAN single point (5 atoms, 1,600 k-points): 7 s on 4 vCPUs (AMD EPYC).", "Together these used 2.9 vCPU-minutes."]}}